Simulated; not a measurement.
{"material": "In(101) on ZnAl₂O₄(001) (spinel structure)", "family": "metal films on oxides and halides", "design": {"metal": "In(101)", "substrate": "ZnAl2O4(001)"}, "interface": "In(101) on ZnAl₂O₄(001) (spinel structure)", "metal_structure": "body-centred tetragonal", "model": "A clean film on a clean face, at 0 K. It is strained to a common cell with at least six of its atoms to a layer, and never to a smaller one or a multiple of that, even where the two lattices match, so it usually meets the face at many different sites. The work of adhesion is the work to part them, or twice the metal's surface energy if that is less. The contact angle follows from it by the Young–Dupré equation.", "method": "r²SCAN+rVV10 with PAW at 450 eV, in the DFT code. The learned potential PET-MAD searched for the face's reconstruction and the film's placing, and DFT relaxed the lowest that it found, with the ceramic's lower half held and the film's outer layers rigid. There is no dipole correction. Each material's crystal and surface energy, and an insulator's band edges, were calculated once beforehand, and aren't among this design's timed runs.", "check_against_measurements": {"summary": "The work of adhesion was compared with published wetting, mostly read at second hand (Harding 1970, Ogino 1973, Li 1992, Gladkikh 2015, and others). Nearly all is of liquid drops, whose works were divided by 0.78, the median ratio of the liquids' measured tensions to the calculated surface energies. On 46 pairs, changes were 0.73 J/m² off, against 0.84 for predicting none, but changes of substrate alone were no better than predicting none, and Fe, Co and Ni on silica came out about 1 J/m² too low. So the least change is supported only for a change of metal. A single contact angle, fitted to all pairs, does better, at 0.60. Pairs that reacted in the laboratory were left out, though some are allowed here, such as Ti on MgO. The angle was not scored, and the height and the barrier are unchecked. Three pairs that were found later, on Y₂O₃ and BaTiO₃, were missed by 0.4 to 0.6 J/m², and leave those figures nearly as they are. Only 16 of the listed crystals were compared, so the rest are unchecked, as are films of Sb, Bi and compounds.", "properties": {"work of adhesion": {"bar": "missed, with an error in a change of 0.73 J/m² where at most 0.45 was allowed, and 73% of signs right where 80% were needed", "least_change_taken_as_resolved": "0.8 J/m²"}}, "failed": {"a work of adhesion's change between two substrates": "an error in a change of 0.68 J/m², against a bar of 0.45 and 0.60 for predicting no change"}}, "warnings": ["This face is polar, so half of its outermost plane was moved to the slab's other side. A real one may be compensated otherwise."], "work_of_adhesion_J_per_m2": 0.5, "work_to_part_J_per_m2": 0.5, "work_to_part_before_sides_relax_J_per_m2": 0.55, "work_to_part_by_PET_MAD_J_per_m2": 0.21, "given_back_as_sides_relax_J_per_m2": {"film": 0.01, "ceramic": 0.03}, "contact_angle_degrees": 91, "metal_surface_energy_J_per_m2": 0.52, "ceramic_surface_energy_mean_of_both_faces_J_per_m2": 1.85, "first_layer_above_highest_ceramic_atom_angstrom": 2.85, "first_layer_to_nearest_ceramic_atom": {"In–Zn": {"least_angstrom": 3.3, "mean_angstrom": 3.78, "film_atoms": 14, "film_atoms_near_the_least": 7, "near_means_within_angstrom": 0.35}, "In–O": {"least_angstrom": 2.56, "mean_angstrom": 3.13, "film_atoms": 14, "film_atoms_near_the_least": 3, "near_means_within_angstrom": 0.35}, "In–Al": {"least_angstrom": 3.39, "mean_angstrom": 3.6, "film_atoms": 14, "film_atoms_near_the_least": 12, "near_means_within_angstrom": 0.35}}, "in_the_top_angstrom_of_a_cell_of_the_bare_face": "8 O, 2 Zn and 4 Al", "area_angstrom2": 130.0, "film_principal_strains": [0.0438, -0.0635], "angle_as_laid_between_film_shortest_in_plane_bond_and_face_shortest_repeat_degrees": 21.8, "k_mesh": [3, 2, 1], "electron_barrier_with_HSE06_edges_eV": 2.17, "ceramic_HSE06_gap_on_its_mesh_eV": 6.05, "barrier_range_over_the_middle_atoms_eV": 0.69, "barrier_definition": "The bulk's HSE06 conduction edge, lined up on the electrostatic potential at the slab's middle atoms, less the slab's r²SCAN+rVV10 Fermi level. The range is the span of those atoms' line-ups. That span is between single sites of a thin, relaxed slab, and isn't the mean's error. In 173 test designs the innermost atoms alone moved the mean by at most about 0.25 eV.", "bulk_HSE06_and_r2SCAN_edges_seconds_on_16_CPUs": 11, "structure_relaxed_by_PET_MAD": {"cell_angstrom": [[5.701, 5.701, 0.0], [-11.401, 11.401, 0.0], [0.0, 0.0, 28.65]], "elements": ["Zn", "Zn", "O", "O", "O", "O", "O", "O", "O", "O", "Al", "Al", "Al", "Al", "Al", "Al", "Al", "Al", "O", "O", "O", "O", "O", "O", "O", "O", "Zn", "Zn", "Zn", "Zn", "O", "O", "O", "O", "O", "O", "O", "O", "Al", "Al", "Al", "Al", "Al", "Al", "Al", "Al", "O", "O", "O", "O", "O", "O", "O", "O", "Zn", "Zn", "Zn", "Zn", "O", "O", "O", "O", "O", "O", "O", "O", "Al", "Al", "Al", "Al", "Al", "Al", "Al", "Al", "O", "O", "O", "O", "O", "O", "O", "O", "Zn", "Zn", "Zn", "Zn", "O", "O", "O", "O", "O", "O", "O", "O", "Al", "Al", "Al", "Al", "Al", "Al", "Al", "Al", "O", "O", "O", "O", "O", "O", "O", "O", "Zn", "Zn", "In", "In", "In", "In", "In", "In", "In", "In", "In", "In", "In", "In", "In", "In", "In", "In", "In", "In", "In", "In", "In", "In", "In", "In", "In", "In", "In", "In", "In", "In", "In", "In", "In", "In", "In", "In", "In", "In", "In", "In", "In", "In", "In", "In", "In", "In", "In", "In", "In", "In", "In", "In", "In", "In", "In", "In"], "positions_angstrom": [[-1.383, 1.423, 5.756], [-7.084, 7.123, 5.756], [-0.003, 11.272, 5.501], [-5.703, 16.973, 5.501], [0.003, 5.433, 5.569], [-5.698, 11.134, 5.569], [-0.006, 8.817, 5.57], [-5.706, 14.518, 5.57], [0.001, 2.979, 5.5], [-5.7, 8.68, 5.5], [-7.091, 15.646, 5.832], [-1.391, 9.946, 5.832], [-1.383, 4.301, 5.815], [-7.084, 10.002, 5.815], [1.389, 4.306, 5.831], [-4.312, 10.006, 5.831], [1.381, 9.949, 5.815], [-4.32, 15.65, 5.815], [2.937, 5.52, 5.778], [-2.764, 11.221, 5.778], [-2.939, 5.522, 5.758], [-8.64, 11.222, 5.758], [2.761, 3.028, 5.777], [-2.939, 8.729, 5.777], [-2.764, 3.028, 5.759], [-8.465, 8.729, 5.759], [1.392, 1.43, 5.75], [-4.309, 7.131, 5.75], [-0.0, 7.126, 6.504], [-5.701, 12.826, 6.504], [1.598, 4.288, 7.665], [-4.103, 9.989, 7.665], [-4.108, 4.261, 7.643], [-9.809, 9.962, 7.643], [4.101, 4.26, 7.666], [-1.6, 9.961, 7.666], [-1.594, 4.288, 7.643], [-7.295, 9.989, 7.643], [-8.533, 14.25, 7.783], [-2.833, 8.549, 7.783], [2.829, 8.551, 7.751], [-2.872, 14.252, 7.751], [2.831, 5.701, 7.784], [-2.869, 11.402, 7.784], [-2.83, 5.699, 7.75], [-8.531, 11.4, 7.75], [-1.552, 7.122, 7.805], [-7.253, 12.823, 7.805], [4.068, 7.128, 7.784], [-1.633, 12.829, 7.784], [-4.069, 7.121, 7.783], [-9.77, 12.822, 7.783], [1.55, 7.128, 7.806], [-4.15, 12.828, 7.806], [-0.0, 9.976, 8.729], [-5.701, 15.677, 8.729], [-0.0, 4.276, 8.729], [-5.701, 9.976, 8.729], [-2.847, 8.342, 9.69], [-8.549, 14.042, 9.687], [2.85, 8.424, 9.655], [-2.857, 14.124, 9.657], [-2.845, 5.828, 9.656], [-8.551, 11.527, 9.655], [2.848, 5.909, 9.689], [-2.854, 11.609, 9.69], [-9.974, 12.81, 9.656], [-4.278, 7.112, 9.657], [1.42, 7.141, 9.694], [-4.278, 12.842, 9.691], [-1.424, 7.111, 9.691], [-7.123, 12.81, 9.693], [-1.427, 1.44, 9.655], [-7.124, 7.14, 9.657], [-0.022, 2.679, 9.81], [-5.718, 8.378, 9.804], [0.013, 8.381, 9.832], [-5.676, 14.09, 9.836], [0.022, 0.171, 9.81], [-5.686, 5.873, 9.806], [-0.028, 5.86, 9.839], [-5.715, 11.571, 9.83], [2.856, 5.689, 11.731], [-2.845, 11.393, 11.726], [-2.864, 4.275, 10.876], [-8.543, 9.975, 10.884], [-1.248, 7.206, 11.717], [-6.959, 12.908, 11.699], [-1.248, 1.353, 11.688], [-6.952, 7.05, 11.685], [1.252, 1.498, 11.687], [-4.45, 7.206, 11.682], [1.258, 7.045, 11.697], [-4.454, 12.746, 11.712], [-5.672, 17.081, 11.639], [0.048, 11.38, 11.643], [-0.026, 5.674, 11.666], [-5.742, 11.366, 11.661], [0.042, 8.587, 11.664], [-5.676, 14.278, 11.662], [-0.028, 2.869, 11.639], [-5.748, 8.576, 11.639], [1.268, 4.27, 11.932], [-4.42, 9.966, 11.982], [1.184, 9.98, 11.889], [-4.506, 15.681, 11.967], [-1.282, 9.988, 11.989], [-6.972, 15.685, 11.931], [-1.201, 4.266, 11.968], [-6.886, 9.975, 11.89], [-2.858, 8.568, 11.724], [2.849, 2.882, 11.717], [1.386, 1.864, 14.928], [1.324, 5.169, 14.954], [-1.492, 7.258, 14.931], [-4.4, 9.5, 14.824], [-7.244, 11.454, 14.958], [4.098, 6.704, 15.0], [1.344, 8.571, 14.994], [-1.463, 10.445, 14.775], [-4.399, 12.681, 14.989], [-7.232, 14.834, 15.004], [-1.606, 4.176, 14.457], [-4.399, 6.202, 14.979], [-7.199, 8.075, 14.924], [-4.251, 15.762, 14.514], [-0.978, 2.706, 17.701], [-0.969, 5.916, 17.735], [-3.822, 7.98, 17.719], [-6.671, 9.978, 17.716], [-9.522, 12.009, 17.752], [1.881, 7.131, 17.757], [-0.979, 9.193, 17.726], [-3.818, 11.215, 17.745], [-6.667, 13.245, 17.738], [1.872, 3.871, 17.753], [-3.807, 4.693, 17.728], [-0.965, 12.424, 17.737], [-3.836, 14.499, 17.73], [-6.663, 16.516, 17.734], [-0.236, 1.013, 20.45], [-0.236, 4.271, 20.45], [-3.086, 6.306, 20.45], [-5.937, 8.342, 20.45], [-8.787, 10.378, 20.45], [2.614, 5.492, 20.45], [-0.236, 7.528, 20.45], [-3.086, 9.564, 20.45], [-5.937, 11.6, 20.45], [-8.787, 13.636, 20.45], [2.614, 8.75, 20.45], [-0.236, 10.786, 20.45], [-3.086, 12.822, 20.45], [-5.937, 14.858, 20.45], [0.622, 2.678, 23.15], [0.622, 5.935, 23.15], [-2.228, 7.971, 23.15], [-5.079, 10.007, 23.15], [-7.929, 12.043, 23.15], [3.472, 7.157, 23.15], [0.622, 9.192, 23.15], [-2.228, 11.228, 23.15], [-5.079, 13.264, 23.15], [-7.929, 15.3, 23.15], [-2.228, 4.713, 23.15], [-5.079, 6.749, 23.15], [-7.929, 8.785, 23.15], [-5.079, 16.522, 23.15]]}, "structure_relaxed_by_DFT": {"cell_angstrom": [[5.701, 5.701, 0.0], [-11.401, 11.401, 0.0], [0.0, 0.0, 28.65]], "elements": ["Zn", "Zn", "O", "O", "O", "O", "O", "O", "O", "O", "Al", "Al", "Al", "Al", "Al", "Al", "Al", "Al", "O", "O", "O", "O", "O", "O", "O", "O", "Zn", "Zn", "Zn", "Zn", "O", "O", "O", "O", "O", "O", "O", "O", "Al", "Al", "Al", "Al", "Al", "Al", "Al", "Al", "O", "O", "O", "O", "O", "O", "O", "O", "Zn", "Zn", "Zn", "Zn", "O", "O", "O", "O", "O", "O", "O", "O", "Al", "Al", "Al", "Al", "Al", "Al", "Al", "Al", "O", "O", "O", "O", "O", "O", "O", "O", "Zn", "Zn", "Zn", "Zn", "O", "O", "O", "O", "O", "O", "O", "O", "Al", "Al", "Al", "Al", "Al", "Al", "Al", "Al", "O", "O", "O", "O", "O", "O", "O", "O", "Zn", "Zn", "In", "In", "In", "In", "In", "In", "In", "In", "In", "In", "In", "In", "In", "In", "In", "In", "In", "In", "In", "In", "In", "In", "In", "In", "In", "In", "In", "In", "In", "In", "In", "In", "In", "In", "In", "In", "In", "In", "In", "In", "In", "In", "In", "In", "In", "In", "In", "In", "In", "In", "In", "In", "In", "In", "In", "In"], "positions_angstrom": [[-1.383, 1.423, 5.756], [-7.084, 7.123, 5.756], [-0.003, 11.272, 5.501], [-5.703, 16.973, 5.501], [0.003, 5.433, 5.569], [-5.698, 11.134, 5.569], [-0.006, 8.817, 5.57], [-5.706, 14.518, 5.57], [0.001, 2.979, 5.5], [-5.7, 8.68, 5.5], [-7.091, 15.646, 5.832], [-1.391, 9.946, 5.832], [-1.383, 4.301, 5.815], [-7.084, 10.002, 5.815], [1.389, 4.306, 5.831], [-4.312, 10.006, 5.831], [1.381, 9.949, 5.815], [-4.32, 15.65, 5.815], [2.937, 5.52, 5.778], [-2.764, 11.221, 5.778], [-2.939, 5.522, 5.758], [-8.64, 11.222, 5.758], [2.761, 3.028, 5.777], [-2.939, 8.729, 5.777], [-2.764, 3.028, 5.759], [-8.465, 8.729, 5.759], [1.392, 1.43, 5.75], [-4.309, 7.131, 5.75], [-0.0, 7.126, 6.504], [-5.701, 12.826, 6.504], [1.598, 4.288, 7.665], [-4.103, 9.989, 7.665], [-4.108, 4.261, 7.643], [-9.809, 9.962, 7.643], [4.101, 4.26, 7.666], [-1.6, 9.961, 7.666], [-1.594, 4.288, 7.643], [-7.295, 9.989, 7.643], [-8.533, 14.25, 7.783], [-2.833, 8.549, 7.783], [2.829, 8.551, 7.751], [-2.872, 14.252, 7.751], [2.831, 5.701, 7.784], [-2.869, 11.402, 7.784], [-2.83, 5.699, 7.75], [-8.531, 11.4, 7.75], [-1.552, 7.122, 7.805], [-7.253, 12.823, 7.805], [4.068, 7.128, 7.784], [-1.633, 12.829, 7.784], [-4.069, 7.121, 7.783], [-9.77, 12.822, 7.783], [1.55, 7.128, 7.806], [-4.15, 12.828, 7.806], [0.0, 9.976, 8.729], [-5.701, 15.677, 8.729], [0.0, 4.276, 8.729], [-5.701, 9.976, 8.729], [-2.847, 8.345, 9.673], [-8.549, 14.046, 9.671], [2.849, 8.422, 9.637], [-2.857, 14.122, 9.64], [-2.846, 5.83, 9.638], [-8.551, 11.529, 9.638], [2.848, 5.905, 9.671], [-2.855, 11.606, 9.675], [-9.973, 12.816, 9.669], [-4.275, 7.116, 9.672], [1.424, 7.136, 9.703], [-4.275, 12.836, 9.702], [-1.424, 7.114, 9.702], [-7.128, 12.814, 9.702], [-1.431, 1.436, 9.669], [-7.128, 7.135, 9.673], [-0.027, 2.677, 9.793], [-5.72, 8.377, 9.789], [0.018, 8.377, 9.812], [-5.677, 14.084, 9.815], [0.02, 0.175, 9.787], [-5.681, 5.877, 9.788], [-0.027, 5.864, 9.816], [-5.718, 11.573, 9.815], [2.848, 5.677, 11.755], [-2.843, 11.389, 11.763], [-2.86, 4.276, 10.876], [-8.548, 9.975, 10.892], [-1.246, 7.198, 11.671], [-6.959, 12.909, 11.666], [-1.252, 1.35, 11.652], [-6.952, 7.048, 11.648], [1.252, 1.496, 11.645], [-4.447, 7.211, 11.649], [1.262, 7.043, 11.659], [-4.452, 12.747, 11.675], [-5.676, 17.077, 11.615], [0.036, 11.368, 11.627], [-0.02, 5.668, 11.645], [-5.739, 11.363, 11.646], [0.034, 8.59, 11.647], [-5.677, 14.285, 11.639], [-0.026, 2.876, 11.625], [-5.743, 8.578, 11.626], [1.268, 4.265, 11.877], [-4.424, 9.972, 11.943], [1.18, 9.98, 11.852], [-4.522, 15.684, 11.902], [-1.28, 9.978, 11.897], [-6.977, 15.684, 11.888], [-1.193, 4.27, 11.915], [-6.878, 9.973, 11.854], [-2.849, 8.573, 11.749], [2.84, 2.865, 11.763], [1.165, 2.152, 14.914], [1.102, 5.419, 14.914], [-1.756, 7.66, 14.823], [-4.507, 9.575, 14.78], [-7.436, 11.814, 14.786], [3.901, 6.915, 14.837], [1.16, 8.734, 14.842], [-1.715, 10.932, 14.833], [-4.512, 12.796, 14.869], [-7.402, 15.12, 14.814], [-1.764, 4.393, 14.411], [-4.529, 6.286, 14.858], [-7.392, 8.516, 14.854], [-4.39, 15.947, 14.544], [-1.067, 2.814, 17.497], [-1.065, 5.999, 17.475], [-3.884, 7.907, 17.55], [-6.757, 10.097, 17.511], [-9.564, 11.962, 17.532], [1.827, 7.09, 17.546], [-1.04, 9.265, 17.512], [-3.879, 11.167, 17.546], [-6.762, 13.349, 17.505], [1.856, 3.836, 17.552], [-3.836, 4.635, 17.527], [-1.065, 12.524, 17.549], [-3.898, 14.472, 17.541], [-6.704, 16.609, 17.495], [-0.135, 0.876, 20.162], [-0.135, 4.133, 20.162], [-2.985, 6.169, 20.162], [-5.836, 8.205, 20.162], [-8.686, 10.241, 20.162], [2.716, 5.355, 20.162], [-0.135, 7.391, 20.162], [-2.985, 9.427, 20.162], [-5.836, 11.463, 20.162], [-8.686, 13.499, 20.162], [2.716, 8.612, 20.162], [-0.135, 10.648, 20.162], [-2.985, 12.684, 20.162], [-5.836, 14.72, 20.162], [0.723, 2.54, 22.861], [0.723, 5.798, 22.861], [-2.127, 7.834, 22.861], [-4.978, 9.87, 22.861], [-7.828, 11.906, 22.861], [3.573, 7.019, 22.861], [0.723, 9.055, 22.861], [-2.127, 11.091, 22.861], [-4.978, 13.127, 22.861], [-7.828, 15.163, 22.861], [-2.127, 4.576, 22.861], [-4.978, 6.612, 22.861], [-7.828, 8.648, 22.861], [-4.978, 16.385, 22.861]]}, "run_times": ["search of a film's placings with PET-MAD (168 atoms): 187 s on 16 vCPUs (AMD EPYC).", "r²SCAN+rVV10 relaxation of a slab, 5 runs (56 to 168 atoms): 71 to 610 s each on 16 vCPUs (AMD EPYC, Intel Xeon).", "r²SCAN+rVV10 levels of a slab (168 atoms): 115 s on 16 vCPUs (AMD EPYC)."]}